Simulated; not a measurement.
{"formula": "Tl2ZrI4Br2", "space_group": "C2/m", "property": "Bader charges", "method": {"name": "r²SCAN+rVV10, with Bader's analysis of the density", "program": "our DFT code", "known_error": "In our tests on over 100 crystals, our DFT code's and VASP's mean charges of an element differed by 0.01 e in the median, and by about 0.3 e at most, in perchlorates, where our DFT code's match a calculation with all the electrons."}, "notes": ["A Bader charge is not an oxidation state: in a salt it's usually smaller, and in an alloy it also counts how the atoms share the space.", "Our own script averages the atoms' charges, and gives any maximum of the density on a bond between two like atoms of a non-metal or metalloid to those atoms.", "The values leave out spin–orbit coupling.", "The remaining notes are on the crystal's structure and ground state.", "The gap of a halide in r²SCAN+rVV10 is typically 25 to 35% too narrow, by our tests.", "With spin–orbit coupling a gap in r²SCAN+rVV10 is usually too narrow, so it needn't be nearer the real one than the gap without."], "structure": {"cell": {"a": 13.064, "b": 8.004, "c": 8.041, "beta": 128.29}, "sites": [["Tl", "4i", 0.2462, 0, 0.7563], ["Zr", "2a", 0, 0, 0], ["I", "8j", 0.0422, 0.2516, 0.2907], ["Br", "4i", 0.2474, 0, 0.1778]], "relaxed_in": "r²SCAN+rVV10", "starting_structure": "a calculated one from the Alexandria database"}, "values": {"mean_charges_e": {"Tl": 0.7, "Zr": 2.12, "I": -0.56, "Br": -0.64}, "mean_basin_volumes_Å3": {"Tl": 33.5, "Zr": 13.5, "I": 44.3, "Br": 36.1}}, "ground_state": {"method": "r²SCAN+rVV10", "program": "our DFT code", "energy_above_hull_meV_per_atom": 15, "magnetic_order": "none"}, "run_times": {"this_property": ["Our DFT code, r²SCAN+rVV10 single point with Bader charges (9 atoms, 5×5×5 k-mesh): 49 s on 4 vCPUs (Intel Xeon)."]}}